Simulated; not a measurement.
{"formula": "BaAl2Se4", "space_group": "I4/m", "property": "electric field gradients and quadrupole couplings", "method": {"name": "r²SCAN+rVV10", "program": "dft", "known_error": "In our tests on 74 crystals, 83 quadrupole couplings of various elements lay typically 10% from the measured ones, and within 25% four times in five, though small ones can be far off."}, "notes": ["The gradients are for atoms at rest. Vzz is the tensor's principal value of largest size. A coupling is the size of eQVzz/h, for the isotope's tabulated quadrupole moment Q (Stone, IAEA, INDC(NDS)-0833, 2021).", "The remaining notes are on the crystal's structure and ground state.", "The gap in r²SCAN+rVV10 is typically 20 to 30% too narrow, by our tests."], "structure": {"cell": {"a": 8.082, "c": 5.959}, "sites": [["Ba", "2a", 0, 0, 0], ["Al", "4d", 0, 0.5, 0.25], ["Se", "8h", 0.1895, 0.3671, 0]], "relaxed_in": "r²SCAN+rVV10", "starting_structure": "a calculated one from the Alexandria database"}, "values": {"sites": {"Ba": {"Vzz_1e21_V_per_m2": 14.1, "asymmetry": 0.0, "isotope": "137Ba", "quadrupole_coupling_size_MHz": 80.3, "highest_NQR_line_MHz": 40.2}, "Al": {"Vzz_1e21_V_per_m2": -0.4, "asymmetry": 0.0, "Vzz_axis": "along c", "isotope": "27Al", "quadrupole_coupling_size_MHz": 1.42, "highest_NQR_line_MHz": 0.427}, "Se": {"Vzz_1e21_V_per_m2": -12.6, "asymmetry": 0.02}}}, "ground_state": {"method": "r²SCAN+rVV10", "program": "dft", "energy_above_hull_meV_per_atom": 61, "magnetic_order": "none"}, "notes_on_the_results": {"notes": ["By Löwdin's projections, Al's p orbital along the axis of Vzz holds 0.54 electrons, and the two across it 0.58 each on average. These counts move charge from anions to cations, so they compare only between sites with like neighbours, and to about 0.03 electron. In our tests an imbalance of under 0.2 electron followed the gradient poorly.", "The remaining notes are on the crystal's structure and ground state.", "The crystal lies 61 meV per atom above another structure of this formula, one from the Materials Project in space group Cccm."]}, "run_times": {"this_property": ["r²SCAN+rVV10 single point with electric field gradients (7 atoms, 256 k-points): 18 s on 4 vCPUs (Intel Xeon).", "r²SCAN+rVV10 single point (7 atoms, 256 k-points): 31 s on 4 vCPUs (Intel Xeon).", "Together these used 3.3 vCPU-minutes."]}}